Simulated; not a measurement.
{"formula": "Mg2GeS4", "space_group": "Pnma", "property": "doping limits", "method": {"name": "r²SCAN supercells of the charged native defects, at one k-point, corrected for their size, and set against HSE06's band edges", "program": "VASP 6.6.1, with our DFT code for the band edges and the permittivity, and pydefect 0.10.1 for the correction", "known_error": "Where two crystals' limits differed by 0.75 eV or more, the one with the lower value had reached the higher measured carrier density in 26 of 26 p-type pairs, mostly against three oxides, and 36 of 47 n-type ones, and in wide gaps the limits can be too hopeful by 0.7 eV or more."}, "notes": ["The limits are from vacancies of Mg, Ge and S; the vacancy of a whole GeS₄ ion; interstitial Mg, Ge and S; the antisites S on Mg, S on Ge, Mg on S, Ge on Mg, Mg on Ge and Ge on S. Net charges are in brackets, with any spin. With its electrons paired, each is taken at its usual charges, or, if it has none, at growing charges of both signs, up to one that is too great for it, and beyond 4 only as far as its ions' full charges lead. Unpaired electrons are tried where one of those states has a level for them. A listed state needn't be the defect's stable one anywhere in the gap, and at a high charge may include carriers that the host traps beside it. No molecular ion was calculated as an interstitial. The supercell has 56 atoms, and its images lie 9.6 Å apart. There, at one mean-value k-point, away from Γ, VASP relaxed 94 defect structures with PBEsol, and then, with r²SCAN, each defect's best at each charge that it held. A relaxation stops, often at its first step in the second functional, once it is predicted to gain under 4 meV more in the first or 8 meV in the second, and that gain is counted. One that runs out of steps may have up to 50 meV left. The size correction (after Kumagai and Oba) uses a static permittivity of 8.8 to 10.0 by axis.", "A limit is the Fermi level at which the first of these native defects costs nothing, and says nothing of whether a dopant dissolves or is shallow.", "The remaining notes are on the crystal's structure and ground state.", "The gap in r²SCAN is typically 20 to 30% too narrow, by our tests."], "structure": {"cell": {"a": 12.83, "b": 7.463, "c": 6.024}, "sites": [["Mg", "4a", 0, 0, 0], ["Mg", "4c", 0.2307, 0.25, 0.4957], ["Ge", "4c", 0.4107, 0.25, 0.913], ["S", "4c", 0.0685, 0.25, 0.744], ["S", "4c", 0.4075, 0.25, 0.2763], ["S", "8d", 0.167, 0.5179, 0.2492]], "relaxed_in": "r²SCAN", "starting_structure": "a calculated one from the Materials Project"}, "values": {"host_band_gap_eV": 3.5, "p_type_limit_above_valence_band_eV": 0.38, "n_type_limit_below_conduction_band_eV": 0.64, "growth_for_these_limits": "the best for each doping"}, "ground_state": {"method": "r²SCAN", "program": "our DFT code", "energy_above_hull_meV_per_atom": 0, "magnetic_order": "none"}, "notes_on_the_results": {"notes": ["Aligned by the mean electrostatic potential, HSE06's valence-band top lies 0.46 eV below r²SCAN's, and its conduction-band bottom 0.24 eV above r²SCAN's, whose gap is 2.80 eV with the supercell's settings. The chemical potentials are bounded by the crystal's competing phases, calculated in our DFT code with r²SCAN at 0 K. Any lower form of its own formula is ignored.", "p-type limit: 0.38 eV, counted from the valence-band top into the gap. With the Fermi level there, Ge on Mg (2+) costs nothing. This is in the growth that favours p-type doping most, with chemical potentials, counted from the elements at 0 K, of −3.35 eV for Mg, −1.47 eV for Ge and 0.00 eV for S, in equilibrium with elemental S and solid MgS from the Materials Project.", "In that growth, with the Fermi level at the valence-band top, the formation energies, in the order in which the donors would pin it, are −0.76 eV for Ge on Mg (2+), −0.61 eV for interstitial Mg (2+), −0.63 eV for interstitial Ge (4+), −0.06 eV for the S vacancy (2+), 0.17 eV for interstitial Ge (3+, spin 1/2), 0.18 eV for S on Ge (2+), 0.46 eV for the GeS₄ vacancy (4+), 0.69 eV for Mg on S (4+), 0.40 eV for S on Mg (2+), 0.24 eV for Ge on Mg (+, spin 1/2), 0.51 eV for interstitial Ge (2+), 1.51 eV for Mg on S (3+, spin 1/2), 1.62 eV for Mg on S (2+), 1.27 eV for S on Ge (+, spin 1/2), 1.33 eV for the S vacancy (+, spin 1/2), 1.43 eV for S on Mg (+, spin 1/2), 1.99 eV for interstitial Mg (+, spin 1/2), 2.74 eV for interstitial Ge (+, spin 1/2) and 4.05 eV for Mg on S (+, spin 1/2). Ge on Mg (2+) has 6 S at 2.45 to 2.49 Å, where Mg had 6 S at 2.58 to 2.62 Å.", "n-type limit: 0.64 eV, counted from the conduction-band bottom into the gap. With the Fermi level there, the Mg vacancy (2−) costs nothing. This is in the growth that favours n-type doping most, with chemical potentials, counted from the elements at 0 K, of −2.62 eV for Mg, 0.00 eV for Ge and −0.74 eV for S, in equilibrium with elemental Ge and solid MgS from the Materials Project.", "In that growth, with the Fermi level at the conduction-band bottom, the formation energies, in the order in which the acceptors would pin it, are −1.28 eV for the Mg vacancy (2−), −1.05 eV for Mg on Ge (2−), 0.59 eV for the Ge vacancy (4−), 1.07 eV for the S vacancy (3−, spin 1/2), 0.77 eV for the S vacancy (2−), 1.65 eV for S on Mg (4−), 1.25 eV for the Ge vacancy (3−, spin 1/2), 0.98 eV for S on Mg (2−), 2.31 eV for Mg on S (4−), 1.81 eV for interstitial S (3−, spin 1/2), 1.49 eV for interstitial S (2−), 1.98 eV for Ge on S (2−), 1.08 eV for the Mg vacancy (−, spin 1/2), 2.88 eV for Mg on S (2−), 1.77 eV for Mg on Ge (−, spin 1/2), 2.17 eV for Ge on S (−, spin 1/2), 2.29 eV for S on Mg (−, spin 1/2) and 2.68 eV for interstitial S (−, spin 1/2). Where a defect costs more at a greater charge, by these energies it never takes that charge with the Fermi level in the gap. Around the Mg vacancy (2−), its 6 nearest S (at first 2.56 to 2.66 Å away) move about 0.05 Å outwards.", "HSE06 often falls short in a gap this wide. DD-RSH-CAM, a hybrid whose exact exchange follows the crystal's screening in r²SCAN, puts the band edges 4.3 eV apart, by our DFT code and without spin–orbit coupling. With its edges in place of HSE06's, the same defects would give a p-type limit of 0.76 eV and an n-type limit of 1.03 eV. In our tests on four oxides and nitrides, published n-type limits lay within about 0.2 eV of DD-RSH-CAM's, and three p-type ones between the two hybrids'.", "The GeS₄ vacancy (3+), S on Mg (4+) and S on Mg (3+) are left out, since each doesn't hold that charge here, and takes electrons from the valence band or from distant atoms. The S vacancy (−), S on Mg (3−), Mg on S (−), Mg on S (3−) and Mg on S (5−) are left out, since each doesn't hold that charge here, and gives electrons to the conduction band or to distant atoms. Whether a defect holds a charge was tested only in PBEsol or r²SCAN, so a state that is left out might be held with the Fermi level between r²SCAN's band edge and HSE06's. The p-type limit lies beyond r²SCAN's own band edge, so such a state could pin the Fermi level sooner. A hole or an electron in a wide orbital that is made of a band's own states is taken to move with that band's edge from r²SCAN to HSE06. The formation energies above include that change, which is 0.46 eV for Mg on Ge (−, spin 1/2)."]}, "run_times": {"this_property": ["Our DFT code, r²SCAN single point (28 atoms, 18 k-points): 12 s on 4 vCPUs (AMD EPYC).", "Our DFT code, HSE06 single point with band energies (28 atoms, 18 k-points, bands at 1 k-point): 98 s on 32 vCPUs (AMD EPYC).", "Our DFT code, r²SCAN single point with band energies (28 atoms, 32 k-points, bands at 4 k-points): 22 s on 4 vCPUs (AMD EPYC).", "Our DFT code, r²SCAN DFPT Γ-point phonons, permittivity and Born charges with their ground state (28 atoms, 36 k-points, further k-points of its own for the field's response): 2.9 min on 16 vCPUs (AMD EPYC).", "pydefect, finite-size charge corrections, 131 runs: 2 to 3 s each on 4 vCPUs, summing to 4.7 min.", "Our DFT code, r²SCAN DFPT permittivity and Born charges with their ground state (28 atoms, 36 k-points, further k-points of its own for the field's response): 74 s on 16 vCPUs (AMD EPYC).", "Our DFT code, RPA@r²SCAN dielectric matrix at one q-point with its ground state (28 atoms, 2 k-points, 2,406 empty bands, 100 eV screening cutoff): 3.1 min on 16 vCPUs (AMD EPYC).", "Our DFT code, DD-RSH-CAM single point (28 atoms, 18 k-points): 94 s on 32 vCPUs (AMD EPYC).", "Our DFT code, DD-RSH-CAM's screened stand-in single point with band energies (28 atoms, 18 k-points, bands at 1 k-point): 2.2 min on 32 vCPUs (AMD EPYC).", "Its runs, timed or not, include those on the perfect crystal, and any on an element, but not those behind its hull of competing phases."]}}